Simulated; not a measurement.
{"material": "amorphous Si₆₁Mg₃₉ oxide", "nominal_atomic_percent": {"Mg": 14.94, "O": 61.69, "Si": 23.37}, "how_its_cells_were_made": "The learned potential PET-MAD-S 1.6 cooled 6 melts of about 100 atoms (starting temperature 3700 to 4300 K) at 81 to 95 K/ps, with its pressure corrected to DFT's, to 45% of their starting temperature, and then to 300 K in a few ps. VASP, in r²SCAN+rVV10 without spin, then relaxed each glass's atoms and volume at 0 K. Springs kept the hot anions from pairing. So fast a quench leaves more disorder than a real glass has, and the composition may really crystallise or unmix.", "cell": "Number 3 of 6. One cell's values scatter about the glass's.", "atoms_in_the_cell": {"Mg": 15, "O": 61, "Si": 23}, "structure": {"method": "A learned potential's quench, last relaxed in r²SCAN+rVV10 by our DFT code.", "cubic_cell_side_angstrom": 10.948, "positions_angstrom": {"Mg": [[9.13, 0.8, 3.2], [2.64, 2.57, 10.27], [9.55, 6.14, 0.97], [2.32, 4.4, 2.32], [1.24, 7.72, 9.74], [5.39, 4.88, 8.34], [2.03, 7.42, 1.58], [2.94, 1.15, 2.29], [3.57, 7.98, 7.84], [2.06, 8.84, 4.49], [9.82, 10.01, 5.54], [5.39, 9.27, 10.47], [9.12, 5.21, 9.11], [7.73, 9.18, 1.77], [8.99, 7.16, 3.72]], "O": [[1.96, 8.97, 0.25], [8.12, 3.66, 4.53], [5.43, 6.79, 7.87], [4.87, 9.49, 1.36], [5.97, 3.25, 6.89], [3.27, 5.3, 7.28], [8.85, 0.19, 9.75], [0.19, 10.4, 1.48], [2.33, 0.81, 0.53], [5.29, 9.6, 4.0], [7.59, 8.27, 8.33], [9.16, 1.24, 5.09], [3.47, 2.38, 6.55], [1.59, 8.77, 8.12], [7.27, 8.84, 10.86], [1.69, 3.81, 0.57], [9.81, 5.82, 5.01], [5.3, 2.09, 4.64], [0.72, 5.06, 3.17], [0.82, 9.69, 5.63], [8.49, 6.6, 10.32], [9.35, 8.13, 5.69], [9.85, 10.04, 3.58], [0.88, 8.26, 3.01], [2.91, 7.59, 5.94], [6.14, 0.05, 9.51], [3.53, 2.92, 2.85], [3.43, 8.03, 3.16], [8.13, 2.69, 2.24], [3.02, 6.84, 9.38], [6.05, 4.11, 3.02], [1.26, 5.03, 9.2], [0.53, 10.81, 9.91], [7.71, 6.3, 6.53], [7.2, 1.94, 10.87], [10.01, 6.3, 7.76], [6.31, 8.45, 6.02], [3.51, 5.5, 4.53], [2.12, 0.24, 7.18], [1.62, 2.47, 8.63], [5.37, 0.6, 6.9], [7.81, 0.2, 1.89], [10.44, 10.4, 7.63], [1.24, 5.43, 5.77], [3.84, 1.21, 8.87], [5.57, 6.9, 3.89], [4.47, 9.51, 8.63], [8.86, 3.33, 6.87], [7.54, 8.42, 3.55], [3.88, 4.23, 9.48], [7.31, 4.39, 8.72], [10.73, 3.36, 4.98], [8.42, 5.45, 2.53], [10.09, 4.52, 10.71], [9.53, 8.1, 1.86], [0.74, 6.4, 0.41], [3.53, 5.91, 1.99], [5.62, 1.72, 2.06], [9.79, 8.77, 9.71], [7.52, 1.74, 8.24], [2.99, 10.47, 3.21]], "Si": [[9.25, 2.83, 5.38], [7.47, 0.97, 9.62], [9.33, 6.69, 6.4], [6.74, 7.43, 7.21], [2.83, 5.31, 8.89], [0.7, 4.85, 10.74], [4.2, 9.49, 2.8], [5.1, 2.8, 3.19], [7.15, 1.59, 1.49], [4.1, 6.5, 3.37], [4.91, 0.07, 8.38], [8.26, 8.09, 9.82], [6.21, 8.33, 4.41], [2.62, 1.65, 7.77], [7.45, 3.22, 7.65], [1.36, 10.47, 0.32], [7.71, 4.11, 3.05], [10.63, 9.18, 2.47], [0.2, 4.91, 4.66], [1.08, 9.95, 7.19], [10.12, 10.3, 9.24], [5.02, 2.06, 6.22], [2.73, 5.99, 5.89]]}}, "density": {"method": "The volume that VASP's r²SCAN+rVV10 gave after the learned potential's quench.", "known_error": "It was 4% from the measured density (root mean square) in 45 oxide glasses and dense films.", "g_per_cm3": 2.51}, "thermal_conductivity": {"method": "Calculated by the harmonic theory of Allen and Feldman, in r²SCAN+rVV10 without spin, by our plane-wave PAW DFT code. That relaxed the cell's atoms again at its volume, to 0.003 eV/Å, and found its force constants by perturbation theory, at 500 eV and Γ. They were interpolated to 4×4×4 wavevectors, with the long-ranged forces of the Born charges. A mode's diffusivity sums its couplings to the others by the heat flux, and we gave that sum's delta function a Gaussian's standard deviation of 1.4 meV, which is four spacings of the lower half of the modes. The modes have Bose–Einstein statistics, and the structure is frozen at every temperature. Anharmonicity, the long free paths of sound waves, any electrons' heat and a film's interfaces are left out.", "known_error": "It usually reads low, and it failed its check on films. For about 55 bulk oxide glasses at room temperature, it gave a median 0.8 of the measured value, and 0.65 to 1.1 for eight in ten. About a quarter of those were measured as diffusivities, which we multiplied by our own heat capacities. For 19 oxide and nitride films the median was 0.8 too, but that range was 0.5 to 1.6, and it predicted the changes between one laboratory's films no better than assuming none. In–Zn and In–Ga–Zn oxides read 0.45 to 0.75, and no oxide of Hf or Zr could be checked. Other temperatures are nearly unchecked, and the cold values can be much lower still, as Si₃N₄'s was at 100 K.", "at_300_k_w_per_m_k": 0.888, "along_x_y_and_z_at_300_k_w_per_m_k": [0.915, 0.749, 1.0], "by_temperature_w_per_m_k": {"100 K": 0.433, "150 K": 0.612, "200 K": 0.735, "250 K": 0.823, "300 K": 0.888, "400 K": 0.975, "500 K": 1.03, "600 K": 1.06}}, "dielectric_response": {"method": "Perturbation theory in r²SCAN+rVV10 by our DFT code, on a shifted 2×2×2 mesh, with the ions' part from the harmonic modes at Γ. One soft mode can dominate that part in a cell.", "known_error": "These weren't themselves checked against measurements. In 356 oxide cells both constants were a median 2% above those of a method in VASP, whose static constant erred by about 25% against measured oxides. That one was 1.6 to 1.8 times too high for five of nine films with much La or Zr, and only 0.4 to 0.6 of the four highest measured constants, those of Nb₂O₅, SrTa₂O₆, LaLuO₃ and a bismuth borate.", "electronic_dielectric_constant": 2.37, "static_dielectric_constant": 6.31, "mean_born_charges_e": {"Mg": 2.0, "O": -1.64, "Si": 3.03}}, "run_times": ["r²SCAN+rVV10 relaxation, perturbation theory with a field and Allen–Feldman sums in our DFT code (99 atoms): 361 s on 16 vCPUs (AMD EPYC)."]}